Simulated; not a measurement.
{"formula": "Ca2IrGa2", "space_group": "C2/c", "property": "orbital make-up of the electronic states", "method": {"name": "r²SCAN, with Löwdin's projections of the states", "program": "our DFT code", "known_error": "In our tests on 61 crystals, our DFT code and VASP agreed within 0.05 eV on a centre and 1 point on a share nine times in ten, but another choice of orbitals often changes a share by 10 to 60% of itself, and typically moves a centre by 0.1 eV, or by 0.3 for an early metal's d and 0.7 for a metal's p."}, "notes": ["Our DFT code projects the states on free atoms' orbitals, made orthogonal by Löwdin's method, and our own script averages over energy, so counts and shares are approximate.", "A shell's centre is the mean energy of the middle 80% of its filled states, over all its element's atoms, and its marks are the means around their 10% and 90% points. Its count includes its share of the bonds, so a formally empty shell has one too.", "Energies are from the Fermi level, and states are counted down to −12 eV, or −17 for Ga 4s and Ga 4p. A shell may have gaps between its marks, so its centre is a mean and needn't be a level. Weight in a distant band can pull a mark far out, and the centre too.", "Densities of states are of both spins, and are converged to about 5%, except beside narrow peaks and in dips. Those at the Fermi level are averaged over about 0.1 eV, so beside a steep edge they take in its tail.", "The rest of the states lies in shells that aren't named, such as most elements' outer s, or in no orbital, as between the atoms. Most metals' empty p shells aren't projected on, so their neighbours' counts and shares take in part of that weight.", "The empty d shell of Ca is projected on for the shares, and not for the counts.", "The d shell of Ca is wide enough to take in part of the neighbours' states, so its weight at the Fermi level can be too high.", "These states are calculated without spin–orbit coupling, which would split Ir 5d."], "values": {"filled_shells": {"Ir 5d": {"electrons_per_atom": 8.3, "centre_eV": -2.37, "lower_mark_eV": -3.9, "upper_mark_eV": -1.1}, "Ga 4s": {"electrons_per_atom": 1.4, "centre_eV": -6.41, "lower_mark_eV": -8.7, "upper_mark_eV": -2.1}, "Ga 4p": {"electrons_per_atom": 2.6, "centre_eV": -2.49, "lower_mark_eV": -5.9, "upper_mark_eV": -0.3}}, "states_at_the_fermi_level_per_eV_per_atom": 0.62, "mean_states_per_eV_per_atom_in_ranges_from_the_fermi_level": {"−1.5 to 0 eV": 0.53, "−0.3 to 0 eV": 0.69, "0 to 0.3 eV": 0.55, "0 to 1.5 eV": 0.45}, "shares_at_the_fermi_level_percent": {"Ga 4p": 39, "Ca 3d": 32, "Ir 5d": 15, "Ga 4s": 2, "the rest": 12}, "states_at_the_fermi_level_per_eV_per_atom_of_its_element": {"Ca 3d": 0.49, "Ir 5d": 0.48, "Ga 4s": 0.036, "Ga 4p": 0.6}}, "structure": {"cell": {"a": 9.664, "b": 5.641, "c": 8.1, "beta": 101.28}, "sites": [["Ca", "8f", 0.1523, 0.1094, 0.1637], ["Ir", "4e", 0, 0.61, 0.25], ["Ga", "8f", 0.122, 0.3829, 0.5019]], "relaxed_in": "r²SCAN", "starting_structure": "a calculated one from the Alexandria database"}, "ground_state": {"method": "r²SCAN", "program": "our DFT code", "energy_above_hull_meV_per_atom": 53, "magnetic_order": "none"}, "notes_on_the_results": {"notes": ["Within 1.5 eV of the Fermi level the density of states, per eV and atom and averaged over about 0.1 eV, is highest (0.70) at −0.15 eV. Within 1.5 eV of the Fermi level it is lowest (0.25) at +1.30 eV."]}, "run_times": {"this_property": ["Our DFT code, r²SCAN single point with density of states, 2 runs (10 atoms, 320 k-points, 1,764-point k-mesh for the density of states): 68 to 97 s each on 16 vCPUs (Intel Xeon).", "Of these, the runs added for the analysis of the shells (methods run: r²SCAN) used 26 vCPU-minutes.", "Of these, the runs added for the analysis of the Fermi level (methods run: r²SCAN) used 18 vCPU-minutes.", "A calculation may also rest on runs that weren't added for it."]}}